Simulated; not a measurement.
{"formula": "Ag2SnAsS4", "space_group": "P1", "property": "Bader charges", "method": {"name": "r²SCAN, with Bader's analysis of the density", "program": "our DFT code", "known_error": "In our tests on over 100 crystals, our DFT code's and VASP's mean charges of an element differed by 0.01 e in the median, and by about 0.3 e at most, in perchlorates, where our DFT code's match a calculation with all the electrons."}, "notes": ["Sites are numbered by element in the order of the structure's list, and are given only where an element's atoms differ by 0.05 e or more.", "A Bader charge is not an oxidation state: in a salt it's usually smaller, and in an alloy it also counts how the atoms share the space.", "Our own script averages the atoms' charges, and gives any maximum of the density on a bond between two like atoms of a non-metal or metalloid to those atoms.", "Electrons between the atoms, as in an electride, count as an atom's unless the density has a maximum there.", "The values leave out spin–orbit coupling."], "values": {"mean_charges_e": {"Ag": 0.48, "Sn": 1.21, "As": 0.86, "S": -0.76}, "charges_of_unlike_sites_e": {"S1": -0.84, "S2": -0.72, "S3": -0.73, "S4": -0.75}, "mean_basin_volumes_Å3": {"Ag": 19.3, "Sn": 19.9, "As": 17.7, "S": 23.3}}, "structure": {"cell": {"a": 4.034, "b": 6.531, "c": 6.734, "alpha": 82.49, "beta": 88.65, "gamma": 74.31}, "sites": [["Ag", "1a", 0, 0, 0], ["Ag", "1a", 0.2072, 0.5375, 0.7377], ["Sn", "1a", 0.6762, 0.5125, 0.2286], ["As", "1a", 0.5137, 0.0151, 0.5124], ["S", "1a", 0.2324, 0.3036, 0.0842], ["S", "1a", 0.6049, 0.8247, 0.8257], ["S", "1a", 0.7396, 0.286, 0.5791], ["S", "1a", 0.984, 0.7872, 0.3706]], "relaxed_in": "r²SCAN", "starting_structure": "a calculated one from the Alexandria database"}, "ground_state": {"method": "r²SCAN", "program": "our DFT code", "energy_above_hull_meV_per_atom": 91, "magnetic_order": "none"}, "run_times": {"this_property": ["Our DFT code, r²SCAN single point with Bader charges (8 atoms, 576 k-points): 30 s on 16 vCPUs (AMD EPYC)."]}}